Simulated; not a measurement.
{"formula": "YAu4Sn", "space_group": "P6/mmm", "property": "plasma frequency and Fermi velocity", "method": {"name": "r²SCAN", "program": "Our DFT code and BoltzTraP2 26.3.1", "known_error": "In our tests on 28 metals, its plasma frequencies missed the measured ones by 13% in the median and were mostly too high, most of all in the magnets Fe and FeSn, at 1.7 and 2.6 times the measured."}, "notes": ["BoltzTraP2 interpolated the bands from 320 irreducible k-points. The sums over the Fermi surface are at 300 K, without spin–orbit coupling. The plasma frequency is Drude's, unscreened. All electrons are taken to have one mean free path λ, which isn't calculated. Correlations that make electrons heavier are left out."], "structure": {"cell": {"a": 4.763, "c": 6.334}, "sites": [["Y", "1a", 0, 0, 0], ["Au", "4h", "1/3", "2/3", 0.2471], ["Sn", "1b", 0, 0, 0.5]], "relaxed_in": "r²SCAN", "starting_structure": "a calculated one from the Alexandria database"}, "values": {"plasma_frequency_eV": 5.6, "rms_fermi_velocity_1e5_m_per_s": 7.95, "resistivity_times_mean_free_path_1e-16_ohm_m2": 13.5, "lowest_plasma_frequency_eV": 4.1, "highest_plasma_frequency_eV": 6.22, "resistivity_times_mean_free_path_along_best_axis_1e-16_ohm_m2": 11.2, "resistivity_times_mean_free_path_along_worst_axis_1e-16_ohm_m2": 22.4}, "ground_state": {"method": "r²SCAN", "program": "our DFT code", "energy_above_hull_meV_per_atom": 81, "magnetic_order": "none"}, "repeats": [{"of": "a sum over the Fermi surface", "report": ["Fermi surface at 300 K, on the structure that our DFT code relaxed, by BoltzTraP2 on VASP's bands in r²SCAN without spin–orbit coupling.", "The plasma frequency is 6.23 eV in the ab plane and 4.08 along c, with a root mean square of 5.60. The root-mean-square velocity is 7.96 × 10⁵ m/s. On its own k-mesh and at 300 K, this sum has 0.39 states per eV and atom at the Fermi level.", "With one mean free path for all electrons, the resistivity times that path is 11.2 × 10⁻¹⁶ Ω m² in the ab plane and 22.6 along c, with a harmonic mean of 13.5.", "Each run chooses its own uniform k-mesh, which here has 5,415 points, so part of any difference from another run may be the mesh's."], "run_times": {"this_calculation": ["BoltzTraP2, band interpolation and Boltzmann transport, 3 runs (6 atoms, 5 bands): from 13 s (70 irreducible k-points) to 14 s (320 irreducible k-points) on 4 vCPUs (AMD EPYC), summing to 40 s."]}}], "notes_on_the_results": {"notes": ["The plasma frequency is 6.22 eV in the ab plane and 4.10 along c, with a root mean square of 5.60. On their own k-mesh, these sums have 0.39 states per eV and atom at the Fermi level.", "The resistivity times λ is 11.2 × 10⁻¹⁶ Ω m² in the ab plane and 22.4 along c, with a harmonic mean of 13.5."]}, "run_times": {"this_property": ["Our DFT code, r²SCAN single point with band energies, 2 runs (6 atoms, 384 k-points): 12 s (bands at 70 k-points) and 12 s (bands at 144 k-points) on 4 vCPUs (AMD EPYC).", "Our DFT code, r²SCAN single point with band energies, 3 runs (6 atoms, 384 k-points, bands at 320 k-points): 7 to 10 s each on 16 vCPUs (AMD EPYC), summing to 26 s.", "BoltzTraP2, band interpolation and Boltzmann transport, 3 runs (6 atoms, 5 bands): from 13 s (70 irreducible k-points) to 14 s (320 irreducible k-points) on 4 vCPUs (AMD EPYC), summing to 40 s.", "Together these used 11 vCPU-minutes."]}}